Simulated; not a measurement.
{"film": "Rh", "face": "Rh(211)", "precursor": "Rh(MeCp)(chd)", "co_reactants": ["CH3OH"], "abbreviations": {"MeCpH": "1-methylcyclopentadiene, C6H8", "MeCp": "methylcyclopentadienyl, C6H7", "chd": "1,3-cyclohexadiene, C6H8", "C6H6": "benzene, C6H6"}, "about": "A calculated cycle of thermal atomic layer deposition (ALD), in growth on one face of the film itself, so it says nothing of nucleation on another material. Its values are calculated, and use a measurement only where they say so. The precursor and the process may never have been tried, and volatility wasn't calculated. * marks an adsorbed species, (g) a gas and (s) a solid. Formulas show which atoms are joined, and no multiple bonds.", "caveat": "In rev-vdW-DF2's tests of this slab with Cl, CO and an adatom, a finer k-mesh than the energies' moved an energy of adsorption by up to 0.02 eV (1.3%), a wider cell (where the site was the same) by 0.006 eV (0.4%), and more held layers by 0.03 eV (1.7%), where the percentages are of those energies' mean size. The clean slab has no moment in rev-vdW-DF2, but r²SCAN+rVV10 has a magnetic state that is 2 meV an atom lower, which isn't used.", "series": ["Thermal ALD on Rh(211) with CH3OH, in which the metal's precursor changes", "Thermal ALD on Rh(211) from Rh(MeCp)(chd), in which the co-reactant changes", "Thermal ALD from Rh(MeCp)(chd) and CH3OH, in which the film or its face changes"], "conditions": "Rh(MeCp)(chd) at 10 Pa for 2 s, then CH3OH at 100 Pa for 10 s, each followed by 5 s in vacuum.", "method": {"slab": "The slab was cut from the crystal at rev-vdW-DF2's lattice (a = 3.811 Å), and is 8.4 Å thick, with its lowest 50% of atoms held. It has (111) terraces three atoms wide, between (100) steps.", "dft": "Plane-wave PAW DFT in our DFT code. Each adsorbed fragment and each step was calculated alone on a slab about 11 to 14 Å wide. Learned potentials proposed poses and paths, and rev-vdW-DF2 gave the structures and the adsorbates' harmonic vibrations. r²SCAN+rVV10, optB88-vdW and RPBE are single points on those. optB88-vdW is close kin to rev-vdW-DF2, so their agreement shows little. RPBE has no dispersion, and can leave a molecule unbound on those structures, which acts as a false barrier to its landing, so its kinetics means little for bulky precursors.", "network": "The steps were listed by rule: the loss of each ligand, the scissions of small fragments, chosen transfers of H and of ligands, and the ways to volatile products. A step outside that list may be faster. A metal complex or silane that any of our cycles doses is taken only in the pose in which it lands, even where a step makes it on the face. Some have a form that is lower by 0.2 to about 2 eV, so such a step can be far too slow. A larger ligand breaks down only by the one or two routes that a rough search with the learned potential PET-MAD found easiest, and takes H in one order. That choice matters: for one Ru precursor, adding other cycles' carbon fragments cut the growth 7 to 600 times, and the precursor's own deposition thousands of times.", "rates": "Harmonic transition-state theory, on the adsorbates' own modes less a saddle's lowest, with those under 50 cm⁻¹ raised to that, and ideal gases with their full entropy. There's no tunnelling, and equivalent paths count once. Diffusion and a molecule's landing in its adsorbed state are assumed to have no barrier. An atom joins or leaves a solid, with no barrier, as a bare adatom. On a flat face a lone one usually lies well above the solid, so the last ligand may leave more easily at a real step or island. A metal atom can also do so with one of the face's O, as at a kink, and in a further run with one halogen. Either can give etching, which may or may not be real. Where DFT's layers of a compound film's own elements, or of Al or Zn, gather into islands, atoms also pass straight between those and the solids, which can speed etching as well as growth, though a step's values are a lone adatom's. Other atoms first have to leave theirs.", "simulation": "Our own mean-field rate equations, with 15 sites a nm² and nothing fitted to measurements, ran from the clean face for up to 100 cycles. Residues can go on building up for thousands, so even a growth that isn't marked as still changing may later fall, or stop. By-products never return, one with a metal, Si or B but no C or H leaves no faster than its vapour pressure in that functional allows (where it isn't also a reactant, and the calculated solids and 100 Pa of O2 can make it up; RPBE's is often many powers of ten above the others', and can give false etching), and the face keeps its structure. In a cycle, residues stay on top and block the face, and a solid that their chemical potentials favour is only noted. The precursor was also run by itself, on the steps that all its cycles on this face share, and once more with its metal's carbides, nitrides, oxides and phosphides free to grow and one atomic layer of the film within reach. Any carbon of its own can also become graphite, with no barrier, in a third such run, and in no other. In those three its own O, and its N except on a nitride, are crowded as its other fragments are. No other solid has a surface of its own, so the model can miss the growth of an oxide that ends a real window. The cycles ended sooner only where they repeated exactly, or were very slow to integrate. Any others are marked as still changing if their deposit varied by over 5% plus 0.005 atoms a nm² in the last 30, unless they swing. A swing's mean can depend on the time steps. Bare foreign adatoms that are under 1e-20 a site name no solid, unless the face also holds islands of them, or bare carbon chains.", "crowding": "A fragment's binding weakens as in DFT's layers of it, or of one with the same two or more atoms other than H, and steeply beyond the densest, which a small cell can make too sharp for a large ligand. Any other, and NH3, is raised by the layer's spreading pressure times its van der Waals footprint, and if it's volatile by at most its binding. Any attraction in DFT's layers is left out, unless single atoms gather into islands. A gas with a calculated vapour pressure counts as volatile above 1e-4 Pa, a sharp switch that can itself start or stop the growth. Only this cycle's own layers lend their curves, so another cycle on this face may crowd the same fragment differently. A molecule that may lie on top of the layer takes almost no room, so one that evaporates slowly can pile up past a layer. A metal complex's saddle is raised as its reactants are, and any other by the mean of its two sides. There are no hydrogen bonds between unlike species, so NH3 and H2O are hindered too much. In 5678 of our rev-vdW-DF2 calculations of a fragment or a saddle in a layer of another, made after this rule was chosen, the mean rise was 0.52 eV, and 0.80 eV by this rule, whose mean error was 0.50 eV (77% of the rises' mean size). 40% of those layers were of O, CO, Cl or F, and 75% on pure metals. A full layer can jam, since a step's products need their whole size in it, which can give a false lack of growth. Growth can be very sensitive to those sizes: making one residue 7% smaller cut one cycle's a hundredfold, and giving fragments that differ only in H their own sizes, in place of one, moved some onsets by over 200 K, in several functionals alike. The model also assumes that H crowds only H, that bare metal atoms crowd only each other, that a co-reactant's own O, N, halogen, Si, B, Al or Zn species crowd only each other (but for O beside a halide or oxide precursor), and that all the rest crowd each other. In DFT's layers those groups do crowd each other. The assumption stands in for a real layer's defects and for reactions on top of it, so the groups' amounts can add up to more than a real face holds. One further run has a single group. Where a layer was calculated in two cells, and its lone fragment binds more strongly in the wider one than in the narrower, that gain is left out, as is any smaller repulsion."}, "checks_against_measurements": ["This model missed our pass mark against published processes (70% of each outcome right, and temperatures within 50 K, better than guessing their median and 75% in order). So did an earlier version, whose cases guided its changes. It ran at its own doses, on flat faces, and is fitted to no case, but wasn't built blind to any. Growth counted, self-limited or not, at any temperature that the paper tried, unless one foreign solid stayed favoured. The figures are rev-vdW-DF2's. Its new cases are too few for a pass. Of 6 processes that grew the metal, it grew it in 3, but all of those are just old cases with one more dose. In 6 that grew an oxide or a nitride, it grew no metal, but nothing else either. For 7 precursors, its temperatures of decomposition were a mean 219 K from the published ones (42% of the absolute temperature; +162 K with its sign), or 120 K (23%; +40 K) if their carbon can become graphite, against 85 K for guessing their median. Many of the published ones are only upper bounds, and one is disputed. On the old cases, which are no test of the changes, it grew the metal in 19 of the 24 that did (RPBE in 4, and rev-vdW-DF2 in 2 if every adsorbate crowds every other), and wrongly in 3 of the 11 that didn't. It was off by 78 K (16%; +58 K) in 18 lowest reported temperatures of growth, against 47 K for guessing, and by 267 K (50%; +255 K) in 8 of decomposition, or 126 K (24%; +37 K) with graphite, against 86 K. Temperatures outside 50 to 650 °C count as those ends, and without graphite 9 of the 15 precursors didn't decompose below 650 °C. Most of the processes that grew the metal burn the ligands of Ru, Rh or Ir, and none confirms the model's growth from a chloride, or of a silicide or an aluminide.", "Against the tabulated enthalpies of 26 whole reactions of 12 precursors (halides, carbonyls and RuO₄), for each molecule of precursor, the mean absolute error was 1.57 eV (47% of the mean size) in rev-vdW-DF2, 1.59 (47%) in r²SCAN+rVV10, 1.94 (57%) in optB88-vdW and 1.76 (52%) in RPBE. Every one was too far uphill in every method, so the methods' spread doesn't show this error. VASP repeated three of them in all but RPBE, and was a further 0.05 to 0.36 eV uphill (2% to 13% of the error). In rev-vdW-DF2, 93 differences between them of over 0.3 eV (5.1 on average) were 15% off, and 95% had the right sign. So rev-vdW-DF2 missed our pass mark (0.5 eV and 15%). For 3 that burn two precursors' ligands, the mean absolute error was 5.53 eV (8.9% of the mean size) in rev-vdW-DF2, 4.46 (7.1%) in r²SCAN+rVV10, 5.67 (9.1%) in optB88-vdW and 4.88 (7.8%) in RPBE. So rev-vdW-DF2 missed our pass mark (the same).", "Against 15 barriers of small molecules on Ru, Rh, Ir and NiAl, derived from measurements (three are those of functionals that match molecular beams, one of them RPBE), the mean absolute error was 0.41 eV (46% of the mean size) in rev-vdW-DF2, 0.50 (55%) in r²SCAN+rVV10, 0.35 (39%) in optB88-vdW and 0.16 (18%) in RPBE. On average rev-vdW-DF2 put the 7 from the gas 0.56 eV (77%) too low, the 5 splittings on the surface 0.29 eV (31%) too low and the 3 recombinations 0.28 eV (22%) too high. In rev-vdW-DF2, 29 differences between them of over 0.2 eV (0.87 on average) were 58% off, and 86% had the right sign. So rev-vdW-DF2 missed our pass mark (0.2 eV and 25%, with differences under 50% off and 85% right in sign). RPBE met it. Trends between faces are barely tested. No measured case had a halogen, a precursor or a large ligand, or was on Mo or a silicide.", "Against 9 binding energies of H, O and small molecules on Ru, Rh and Ir, derived from measurements, the mean absolute error was 0.33 eV (29% of the mean size) in rev-vdW-DF2, 0.49 (43%) in r²SCAN+rVV10, 0.33 (29%) in optB88-vdW and 0.29 (25%) in RPBE. In rev-vdW-DF2, all of them were too strong. RPBE's error is mostly that of NH₃ and two alkanes, which it binds too weakly or not at all. In rev-vdW-DF2, 7 differences between them of over 0.2 eV (0.61 on average) were 25% off, and 100% had the right sign. So rev-vdW-DF2 missed our pass mark (0.2 eV and 25%, with differences under 50% off and 85% right in sign). Trends between faces are barely tested. No measured case had a halogen, a precursor or a large ligand, or was on Mo or a compound."], "this_network": {"fragments": 69, "steps": {"with a saddle": 95, "with no saddle on their lowest proposed path": 2}, "layers": 12}, "how_steps_are_given": "Each functional's list is the reaction energy and the barrier (electronic, in eV), and log10 of the rate constant per second at 200, 300 and 400 °C. All are for the bare face, and count from reactants that lie apart, so crowding changes them. A rate is the constant times each reactant's coverage, and a landing's is for one site at its dose's pressure. The bonds and the prefactor are rev-vdW-DF2's, and the prefactor goes with the electronic barrier at 300 °C. The lists of fastest steps rank only scissions, chosen transfers and desorption, and not additions or most other reverse steps, which may be faster.", "cycle": {"simulation": "rev-vdW-DF2's at 325 °C", "outcome": "self-limited growth, with solid C favoured", "its last cycle's balance for each Rh atom, to two figures, without traces but with side reactions, which an endless supply of gas can make huge": "Rh(MeCp)(chd)(g) + 0.88 CH3OH(g) → Rh(s) + cyclo[C(CH2)CHCHCHCH](g) + C6H6(g) + 0.77 HCHO(g) + 0.11 CO(g) + 2.5 H2(g)", "doubt": "For its gases to leave at 325 °C, the model's crowding has to weaken their binding: cyclo[C(CH2)CHCHCHCH]'s by at least 1.4 eV. On a real face they may stay, or react in another way.", "route": "One closed route along that cycle's net flows, for one unit of Rh. Others run beside it, so its net reaction needn't be the balance. On balance this route takes up no CH3OH.", "net": {"reaction": "Rh(MeCp)(chd)(g) → Rh(s) + cyclo[C(CH2)CHCHCHCH](g) + C6H6(g) + 3/2 H2(g)", "electronic energy, and free energy at 200, 300 and 400 °C with each gas at 1 bar, in eV": {"rev-vdW-DF2": [1.12, -0.93, -1.29, -1.64], "r²SCAN+rVV10": [1.43, -0.63, -0.98, -1.34], "optB88-vdW": [0.95, -1.11, -1.46, -1.81], "RPBE": [0.84, -1.21, -1.56, -1.92]}, "agreement": "The functionals agree on the sign at 300 °C, where they differ by up to 0.58 eV, or 44% of its mean size.", "by_other_methods": {"about": "Enthalpy at 298 K, partly from measurement. The gases and the solid's free atoms are in each method, in Gaussians, with rev-vdW-DF2's vibrations. The atoms condense by their elements' measured enthalpies of sublimation (CRC Handbook, 2000), and a compound forms from its elements in rev-vdW-DF2. It has no spin–orbit coupling, whose lowering of a heavy atom would put deposition further downhill. No rate or simulation uses it. Against the tabulated enthalpies of 12 reductions of gaseous halides and oxides by H₂, the mean absolute error was 0.46 eV (20% of the mean size) in ωB97M-V, 0.55 (23%) in ωB97M(2) and 0.35 (15%) in CCSD(T). So ωB97M-V missed our pass mark (0.5 eV and 15%). On the 26 reactions by which the slabs' methods were checked, the mean absolute error was 0.72 eV (21% of the mean size) in ωB97M-V, 0.85 (25%) in ωB97M(2) and 0.32 (9.4%) in CCSD(T). On the 3 that burn ligands, the mean absolute error was 1.68 eV (2.7% of the mean size) in ωB97M-V, 1.68 (2.7%) in ωB97M(2) and 0.32 (2.1%) in CCSD(T) (on the 1 that gave a value). No scored case had Rh or Ir.", "enthalpy_at_25_°C_eV": {"CCSD(T)": 1.07, "ωB97M-V": 0.63, "ωB97M(2)": 1.39}}}, "doses": [{"dose": "Rh(MeCp)(chd)", "sum": "Rh(MeCp)(chd)(g) → Rh(s) + cyclo[C(CH2)CHCHCHCH](g) + C6H6(g) + 3/2 H2(g)", "steps": [{"step": "Rh(MeCp)(chd)(g) → Rh(MeCp)(chd)*", "rev-vdW-DF2": [-3.31, 0.0, 3.7, 3.7, 3.6], "r²SCAN+rVV10": [-3.96, 0.0, 3.7, 3.7, 3.6], "optB88-vdW": [-3.23, 0.0, 3.7, 3.7, 3.6], "RPBE": [0.03, 0.03, -2.2, -2.2, -2.2]}, {"step": "Rh(MeCp)(chd)* → Rh(cyclo[CH2CHCHCHCHCH])(MeCp)* + H*", "note": "Its top is the highest of several saddles.", "rev-vdW-DF2": [-1.94, 0.25, 10.4, 10.9, 11.2], "r²SCAN+rVV10": [-2.05, 0.36, 9.2, 9.9, 10.4], "optB88-vdW": [-1.89, 0.22, 10.7, 11.2, 11.5], "RPBE": [-2.2, 0.0, 13.0, 13.1, 13.1], "bonds_at_the_saddle": "C–H 1.11 Å", "log10_prefactor": 13.1}, {"step": "Rh(cyclo[CH2CHCHCHCHCH])(MeCp)* → Rh(MeCp)* + cyclo[CH2CHCHCHCHCH]*", "rev-vdW-DF2": [-0.36, 0.38, 9.0, 9.8, 10.3], "r²SCAN+rVV10": [-0.35, 0.44, 8.4, 9.2, 9.8], "optB88-vdW": [-0.38, 0.33, 9.6, 10.2, 10.7], "RPBE": [-0.58, 0.31, 9.8, 10.4, 10.9], "bonds_at_the_saddle": "Rh–C 3.12 Å", "log10_prefactor": 13.1}, {"step": "Rh(MeCp)* → Rh(cyclo[C(CH2)CHCHCHCH])* + H*", "rev-vdW-DF2": [-0.37, 0.55, 8.4, 9.2, 9.7], "r²SCAN+rVV10": [-0.46, 0.57, 8.1, 9.0, 9.6], "optB88-vdW": [-0.3, 0.62, 7.7, 8.6, 9.3], "RPBE": [-0.11, 0.66, 7.2, 8.2, 8.9], "bonds_at_the_saddle": "C–H 1.57 Å", "log10_prefactor": 14.0}, {"step": "Rh(cyclo[C(CH2)CHCHCHCH])* → Rh* + cyclo[C(CH2)CHCHCHCH]*", "rev-vdW-DF2": [0.16, 0.48, 7.8, 8.7, 9.3], "r²SCAN+rVV10": [0.17, 0.49, 7.7, 8.6, 9.3], "optB88-vdW": [0.12, 0.48, 7.8, 8.7, 9.3], "RPBE": [0.22, 0.51, 7.4, 8.4, 9.1], "bonds_at_the_saddle": "Rh–C 2.44 Å", "log10_prefactor": 12.9}, {"step": "cyclo[CH2CHCHCHCHCH]* → C6H6* + H*", "rev-vdW-DF2": [-0.6, 0.38, 10.1, 10.6, 11.0], "r²SCAN+rVV10": [-0.7, 0.34, 10.5, 10.9, 11.3], "optB88-vdW": [-0.55, 0.46, 9.2, 9.8, 10.3], "RPBE": [-0.49, 0.5, 8.7, 9.5, 10.1], "bonds_at_the_saddle": "C–H 1.44 Å", "log10_prefactor": 13.9}, {"step": "cyclo[C(CH2)CHCHCHCH]* → cyclo[C(CH2)CHCHCHCH](g)", "rev-vdW-DF2": [3.72, 3.72, -20.9, -14.1, -9.3], "r²SCAN+rVV10": [4.19, 4.19, -25.9, -18.2, -12.8], "optB88-vdW": [3.58, 3.58, -19.4, -12.8, -8.3], "RPBE": [2.05, 2.05, -3.1, 0.6, 3.2], "log10_prefactor": 18.6}, {"step": "C6H6* → C6H6(g)", "rev-vdW-DF2": [2.54, 2.54, -9.5, -4.9, -1.7], "r²SCAN+rVV10": [2.94, 2.94, -13.8, -8.4, -4.6], "optB88-vdW": [2.4, 2.4, -8.0, -3.7, -0.6], "RPBE": [0.98, 0.98, 7.2, 8.9, 10.1], "log10_prefactor": 17.5}, {"step": "2 H* → H2*, with no saddle by assumption", "times": "3/2", "note": "Many starts of H2* fell apart as they relaxed on the learned potential PET-MAD, so the simulation lets it split and rejoin with no saddle, beside any path that has one. DFT didn't test that.", "reaction_energy_eV": {"rev-vdW-DF2": 0.54, "r²SCAN+rVV10": 0.6, "optB88-vdW": 0.52, "RPBE": 0.48}}, {"step": "H2* → H2(g)", "times": "3/2", "rev-vdW-DF2": [0.59, 0.59, 8.3, 9.3, 10.0], "r²SCAN+rVV10": [0.75, 0.75, 6.5, 7.8, 8.7], "optB88-vdW": [0.52, 0.52, 9.0, 9.8, 10.4], "RPBE": [0.38, 0.38, 10.5, 11.1, 11.5], "log10_prefactor": 14.4}, {"step": "Rh* → Rh(s)", "reaction_energy_eV": {"rev-vdW-DF2": -0.4, "r²SCAN+rVV10": -0.39, "optB88-vdW": -0.38, "RPBE": -0.34}}]}]}, "competing_reactions": {"fastest_steps_of_each_reactant_and_ligand": {"Rh(MeCp)(chd)*": [{"step": "Rh(MeCp)(chd)* → Rh(chd)* + (MeCp)*", "note": "Its top is the highest of several saddles.", "rev-vdW-DF2": [-1.84, 0.05, 12.4, 12.4, 12.5], "r²SCAN+rVV10": [-1.82, 0.05, 12.3, 12.4, 12.5], "optB88-vdW": [-1.88, 0.04, 12.4, 12.5, 12.5], "RPBE": [-2.44, 0.02, 12.6, 12.6, 12.7], "bonds_at_the_saddle": "Rh–C 2.21 Å", "log10_prefactor": 12.8}, {"step": "Rh(MeCp)(chd)* → Rh(cyclo[CH2CHCHCHCHCH])(MeCp)* + H*", "values": "as above"}, {"step": "Rh(MeCp)(chd)* → Rh(MeCp)* + chd*", "note": "Its top is the highest of several saddles.", "rev-vdW-DF2": [-1.98, 0.25, 10.3, 10.8, 11.2], "r²SCAN+rVV10": [-2.0, 0.36, 9.2, 9.9, 10.4], "optB88-vdW": [-2.03, 0.22, 10.7, 11.1, 11.4], "RPBE": [-2.69, 0.0, 13.0, 13.1, 13.1], "bonds_at_the_saddle": "Rh–C 2.13 Å", "log10_prefactor": 13.1}, {"step": "Rh(MeCp)(chd)* → Rh(MeCp)(chd)(g)", "rev-vdW-DF2": [3.31, 3.31, -16.6, -10.4, -6.1], "r²SCAN+rVV10": [3.96, 3.96, -23.6, -16.1, -10.9], "optB88-vdW": [3.23, 3.23, -15.8, -9.7, -5.5], "RPBE": [-0.03, 0.0, 13.0, 13.1, 13.1], "log10_prefactor": 18.7}], "CH3OH*": [{"step": "CH3OH* → CH3O* + H*", "rev-vdW-DF2": [-0.51, 0.51, 9.2, 9.9, 10.3], "r²SCAN+rVV10": [-0.6, 0.54, 9.0, 9.6, 10.1], "optB88-vdW": [-0.51, 0.58, 8.6, 9.3, 9.8], "RPBE": [-0.41, 0.71, 7.1, 8.1, 8.8], "bonds_at_the_saddle": "O–H 1.38 Å", "log10_prefactor": 14.4}, {"step": "CH3OH* → CH3OH(g)", "rev-vdW-DF2": [0.82, 0.82, 7.8, 9.1, 10.0], "r²SCAN+rVV10": [0.98, 0.98, 6.0, 7.7, 8.8], "optB88-vdW": [0.85, 0.85, 7.4, 8.8, 9.8], "RPBE": [0.2, 0.2, 13.0, 13.1, 13.1], "log10_prefactor": 16.3}, {"step": "CH3OH* → CH2OH* + H*", "rev-vdW-DF2": [-0.35, 0.46, 8.4, 8.9, 9.3], "r²SCAN+rVV10": [-0.45, 0.42, 8.8, 9.3, 9.6], "optB88-vdW": [-0.28, 0.57, 7.1, 7.9, 8.5], "RPBE": [-0.16, 0.68, 6.0, 7.0, 7.7], "bonds_at_the_saddle": "C–H 1.45 Å", "log10_prefactor": 12.9}], "(MeCp)*": [{"step": "(MeCp)* → cyclo[C(CH2)CHCHCHCH]* + H*", "rev-vdW-DF2": [-0.31, 0.41, 9.5, 10.0, 10.4], "r²SCAN+rVV10": [-0.43, 0.33, 10.4, 10.7, 11.0], "optB88-vdW": [-0.26, 0.5, 8.5, 9.2, 9.7], "RPBE": [0.0, 0.62, 7.2, 8.1, 8.8], "bonds_at_the_saddle": "C–H 1.46 Å", "log10_prefactor": 13.6}], "chd*": [{"step": "chd* → cyclo[CH2CHCHCHCHCH]* + H*", "rev-vdW-DF2": [-0.32, 0.42, 9.5, 10.1, 10.5], "r²SCAN+rVV10": [-0.4, 0.4, 9.8, 10.3, 10.6], "optB88-vdW": [-0.24, 0.52, 8.5, 9.2, 9.7], "RPBE": [-0.09, 0.6, 7.6, 8.5, 9.1], "bonds_at_the_saddle": "C–H 1.46 Å", "log10_prefactor": 13.8}, {"step": "chd* → chd(g)", "rev-vdW-DF2": [2.94, 2.94, -13.0, -7.6, -3.9], "r²SCAN+rVV10": [3.33, 3.33, -17.1, -11.1, -6.8], "optB88-vdW": [2.88, 2.88, -12.4, -7.2, -3.5], "RPBE": [1.52, 1.52, 2.1, 4.8, 6.7], "log10_prefactor": 18.2}]}, "the_precursor_alone": {"about": "One dose and purge of the precursor on the clean face at 400 °C, in rev-vdW-DF2's simulation.", "gases_given_off_less_taken_up_per_nm2": {"H2(g)": 24, "Rh(MeCp)(chd)(g)": -14, "C6H6(g)": 12, "cyclo[C(CH2)CHCHCHCH](g)": 12, "chd(g)": 0.57}, "left_on_each_nm2": {"CCHCHCHC*": 3.0, "C*": 1.0, "C2*": 0.44, "CHCHC*": 0.056}, "doubt": "For its gases to leave at 400 °C, the model's crowding has to weaken their binding: cyclo[C(CH2)CHCHCHCH]'s by at least 1.1 eV. On a real face they may stay, or react in another way.", "one_of_its_routes": "Rh(MeCp)(chd)(g) → Rh(s) + cyclo[C(CH2)CHCHCHCH](g) + C6H6(g) + 3/2 H2(g)", "steps": [{"step": "Rh(MeCp)(chd)(g) → Rh(MeCp)(chd)*", "values": "as above"}, {"step": "Rh(MeCp)(chd)* → Rh(chd)* + (MeCp)*", "values": "as above"}, {"step": "Rh(chd)* → Rh(cyclo[CH2CHCHCHCHCH])* + H*", "rev-vdW-DF2": [-0.44, 0.32, 10.6, 11.0, 11.3], "r²SCAN+rVV10": [-0.55, 0.3, 10.8, 11.2, 11.5], "optB88-vdW": [-0.35, 0.41, 9.7, 10.3, 10.7], "RPBE": [-0.31, 0.42, 9.5, 10.1, 10.6], "bonds_at_the_saddle": "C–H 1.46 Å", "log10_prefactor": 13.8}, {"step": "Rh(cyclo[CH2CHCHCHCHCH])* → Rh* + cyclo[CH2CHCHCHCHCH]*", "rev-vdW-DF2": [0.07, 0.62, 6.4, 7.5, 8.3], "r²SCAN+rVV10": [0.1, 0.65, 6.0, 7.2, 8.0], "optB88-vdW": [0.05, 0.59, 6.7, 7.8, 8.5], "RPBE": [0.08, 0.61, 6.4, 7.5, 8.3], "bonds_at_the_saddle": "Rh–C 3.25 Å", "log10_prefactor": 12.9}, {"step": "cyclo[CH2CHCHCHCHCH]* → C6H6* + H*", "values": "as above"}, {"step": "(MeCp)* → cyclo[C(CH2)CHCHCHCH]* + H*", "values": "as above"}, {"step": "cyclo[C(CH2)CHCHCHCH]* → cyclo[C(CH2)CHCHCHCH](g)", "values": "as above"}, {"step": "C6H6* → C6H6(g)", "values": "as above"}, {"step": "2 H* → H2*, with no saddle by assumption", "times": "3/2", "values": "as above"}, {"step": "H2* → H2(g)", "times": "3/2", "values": "as above"}, {"step": "Rh* → Rh(s)", "values": "as above"}]}, "by_thermodynamics": {"about": "Each reactant's most favourable overall reaction by itself or with the film, whatever its rate, among the calculated solids and this network's gases, by rev-vdW-DF2's free energy at 300 °C.", "Rh(MeCp)(chd)": {"reaction": "Rh(MeCp)(chd)(g) → Rh(s) + 33/4 C(s) + 15/4 CH4(g)", "electronic energy, and free energy at 200, 300 and 400 °C with each gas at 1 bar, in eV": {"rev-vdW-DF2": [-4.95, -6.7, -7.03, -7.34], "r²SCAN+rVV10": [-5.11, -6.86, -7.19, -7.49], "optB88-vdW": [-5.15, -6.9, -7.22, -7.53], "RPBE": [-4.02, -5.77, -6.1, -6.41]}, "agreement": "The functionals agree on the sign at 300 °C, where they differ by up to 1.12 eV, or 16% of its mean size."}, "CH3OH": {"reaction": "CH3OH(g) → 1/4 CO2(g) + 3/4 CH4(g) + 1/2 H2O(g)", "electronic energy, and free energy at 200, 300 and 400 °C with each gas at 1 bar, in eV": {"rev-vdW-DF2": [-0.68, -0.99, -1.04, -1.09], "r²SCAN+rVV10": [-0.7, -1.01, -1.06, -1.11], "optB88-vdW": [-0.68, -0.99, -1.04, -1.1], "RPBE": [-0.78, -1.09, -1.15, -1.2]}, "agreement": "The functionals agree on the sign at 300 °C, where they differ by up to 0.11 eV, or 10% of its mean size."}}, "decomposition_in_the_gas": {"method": "Single points in Gaussian bases in our DFT code, on PBE0-D3(BJ) structures, for the single steps that a search with the learned potential OrbMol-v2 found likeliest. Saddles have transition-state theory's rates, and bonds that break without one a ceiling, from rejoining at every collision. The rates are for 10 Pa of the vapour in 100 Pa of N2, and are forward ones alone, so less is lost where the products rejoin. Surfaces, chains and routes of several steps aren't counted, and can be far faster. Against 5 measured rates of silanes' and aluminium alkyls' eliminations at high pressure, the rates were off by a mean factor of 18.1 in ωB97M-V, 19.8 in PBE0-D3(BJ) and 86.0 in r²SCAN-D4. As free-energy barriers, in ωB97M-V, 8 differences between them of over 0.2 eV (0.68 on average) were 29% off, and 100% had the right sign. So ωB97M-V missed our pass mark (tenfold, with differences under 50% off and 85% right in sign). No transition metal's rate was checked, nor the slowing at low pressure. These rates aren't in the simulation.", "Rh(MeCp)(chd)": {"fastest_at_400_°C": "Rh(MeCp)(chd) → Rh(MeCp) + chd", "doubts": ["A cyclic diene can pass its hydrogens to the metal and on to another ligand, or lose them as H2, in several steps, which the total lacks.", "Some of these results are doubtful; see the notes after them."], "log10 of a ceiling on the calculated channels' forward rate per second at 200, 300 and 400 °C": {"ωB97M-V": [-13.5, -7.5, -3.3], "PBE0-D3(BJ)": [-15.7, -9.3, -4.8], "r²SCAN-D4": [-18.0, -11.2, -6.4], "ωB97M(2)": [-20.7, -13.4, -8.3], "CCSD(T)": [-19.2, -12.2, -7.3]}, "notes_on_the_results": {"doubts": ["The fastest channel, Rh(MeCp)(chd) → Rh(MeCp) + chd, needs a change of spin, so its real rate may be lower by many powers of ten.", "ωB97M-V's energy of Rh(MeCp)(chd) → Rh(MeCp) + chd is 52 kJ/mol below CCSD(T)'s 373 (both electronic), so the main value is unsure."]}}, "CH3OH": {"fastest_at_400_°C": "CH3OH → CH3 + OH", "log10 of a ceiling on the calculated channels' forward rate per second at 200, 300 and 400 °C": {"ωB97M-V": [-27.2, -20.1, -15.0], "PBE0-D3(BJ)": [-26.3, -19.3, -14.4], "r²SCAN-D4": [-24.5, -17.9, -13.2], "ωB97M(2)": [-27.5, -20.3, -15.2], "CCSD(T)": [-26.8, -19.7, -14.8]}}}}, "simulated_growth": {"about": "Simulated every 25 °C. Growth is the metal's atoms a nm² in the last cycle, and counts from 0.15. It's unlimited, as in chemical vapour deposition, if it's over 30 or if a dose of the precursor by itself still deposits over a quarter as much after 200 to 1,900 s of it, on the shared steps, which lack any traps or routes that this cycle's add. That deposit may then still be changing, by tenfold or more. What one reactant deposits otherwise is named at about that share, and etching is a net loss of the metal. Such rates assume an endless supply of gas. Self-limited growth needn't be saturated, since the cycle may clear the residues that stop a reactant by itself. A window is where growth is self-limited, the metal's share of the deposit is within 9 at.% of the film's, the precursor doesn't go on depositing with its residues, and no foreign solid is named. One is named only if it's favoured at the end of every dose (in unlimited growth, of the precursor's), among the elements and the incomplete set of compounds, nearly all binary, that were calculated. The face also has to hold over one atom a nm² of each of its foreign elements, even if only in whole ligands, so a solid may be favoured within a window too. Of several, the one that gains most for each of its atoms is named, though another may be more stable. Where the cycles swing, and no solid passes that test in all of them, one that passes it in over half of them is named. Wherever growth passed those tests as self-limited, up to five cycles were also run with the precursor's dose 100 times as long, and likewise with that of any co-reactant with Al or Zn. The precursor's part of a deposit is its metal, and that co-reactant's is all the rest. Unless that part was then under 4.5 atoms a nm², or under 7.5 times the usual growth, whole runs followed with the dose 10 and 100 times as long, and one that swings gives its mean. A rise from one length to the next is steep if each usual dose's length adds over 0.15 atoms a nm², and over a quarter of the usual growth. Growth doesn't count as self-limited where that part passes 45 atoms a nm² (80 for the precursor on a metal, with a co-reactant of Si or B, or with one of Al or Zn where the precursor alone deposits under 0.15) with or after a steep rise, even if it then levels off. Where the hundredfold dose gave under 45, but over 13.5 and over 22.5 times the usual growth, a dose 1,000 times as long was run too, which counts only if its own rise is steep. All those runs start from the clean face, which a longer dose can poison sooner, so a rise can be missed. The amounts are given up to 400 °C, and not for the further runs. All four functionals put every checked deposition from a halide, a carbonyl or RuO4 too far uphill, by about half of its enthalpy's mean size, so a lack of growth, or etching, may be false even where they agree.", "doubt": "At 600 °C in rev-vdW-DF2; 475 and 550 °C in optB88-vdW the deposit rises in step with the precursor's dose, though the precursor alone deposits almost nothing. That run has only the shared steps, and may crowd the precursor's own O, N or Si differently, so either result may be false. In the model all sites are alike, and each fragment and top has the best place that was found, so on this face every site can act as the step's edge, and the terraces have no paths of their own. As the precursor lands, a ligand already lets go of much of its hold on the metal, so its binding includes that, and its first barriers aren't those of the whole molecule. Whether a search finds such a form is partly chance, and can make similar precursors' binding differ by over 2 eV. The precursor's carbon has no sink in the model's main runs, so any that stays shuts the face, and limits the growth by assumption. A lack of deposition by the precursor alone, or a window's upper end, is therefore no sign that it's stable. In the other limit, if its carbon can also become graphite with no barrier, which may be too easy, the precursor alone first goes on depositing at 100 °C in rev-vdW-DF2. Only bare C atoms and chains become graphite, so any other fragments can jam the face, and delay that by over 100 K. Growth counts as self-limited at 100, 325 and 525 to 575 °C in rev-vdW-DF2; 200 to 300, 400 to 450 and 500 °C in optB88-vdW, though it's unlimited at a lower temperature. Only thresholds tell the two apart, so it may still rise in step with the dose. ", "rev-vdW-DF2": {"outcomes": {"50 to 75 °C": "unlimited growth, with solid C favoured", "100 °C": "self-limited growth, with solid C favoured", "125 to 150 °C": "no growth of Rh, with solid C favoured", "175 to 300 °C": "unlimited growth, with solid C favoured", "325 °C": "self-limited growth, with solid C favoured", "350 to 500 °C": "no growth of Rh, with solid C favoured", "525 to 575 °C": "self-limited growth, with solid C favoured", "600 °C": "growth, with solid C favoured; the deposit rises steeply with a longer dose of Rh(MeCp)(chd), to several layers", "625 to 650 °C": "unlimited growth, with solid C favoured"}, "°C": [100, 150, 200, 250, 300, 350, 400], "Rh in a cycle": [0.43, 0.14, 0.34, 0.48, 0.24, 0.12, 0.08], "Rh from the precursor alone, with no sink for its carbon": [0, 0.096, 0.22, 0.2, 0.082, 0, 0], "Rh from the precursor alone, if its residues can form solids, and its carbon graphite, with no barrier": [0.34, 0.021, 0.27, 16, 22, 29, 33], "atoms a nm² in a cycle with longer doses of Rh(MeCp)(chd)": {"100 °C, where a longer dose's amounts are still changing": {"times as long": [1, 10, 100], "Rh": [0.43, 0, 0]}, "325 °C, where a longer dose's amounts are still changing": {"times as long": [1, 10, 100], "Rh": [0.19, 0.88, 0]}}, "still_changing_in_the_last_cycle": "50 to 125, 225 to 325, 425 to 500 and 550 °C", "earlier_cycles_that_did_grow_where_the_last_doesn't,_if_ten_or_more": {"125 °C": 63, "150 °C": 75, "350 °C": 36}, "where_the_layer_swings_from_cycle_to_cycle_so_that_the_last_ones'_mean_is_given": "525 °C", "C left in broken ligands by its first dose": [14, 14, 16, 16, 16, 17, 17]}, "r²SCAN+rVV10": {"outcomes": {"50 to 525 °C": "no growth of Rh, with solid C favoured", "550 to 650 °C": "self-limited growth, with solid C favoured"}, "°C": [100, 150, 200, 250, 300, 350, 400], "Rh in a cycle": [0, 0, 0, 0, 0, 0.067, 0.062], "Rh from the precursor alone, with no sink for its carbon": [0, 0, 0, 0, 0, 0.028, 0.029], "Rh from the precursor alone, if its residues can form solids, and its carbon graphite, with no barrier": [0, 0.026, 0.016, 0.074, 5.8, 14, 23], "still_changing_in_the_last_cycle": "325 to 400 and 500 to 550 °C", "earlier_cycles_that_did_grow_where_the_last_doesn't,_if_ten_or_more": {"325 °C": 16, "350 °C": 29, "375 °C": 25, "400 °C": 19}, "C left in broken ligands by its first dose": [20, 20, 20, 20, 19, 16, 16], "at_400_°C_where_the_cycles_give_no_growth": {"left_on_each_nm2": {"CCHCHCHC*": 3.2, "C*": 0.82, "C2*": 0.19, "CHCHC*": 0.13}, "most_limiting_step": "None was confirmed. Making Rh(MeCp)(chd)* → Rh(cyclo[CH2CHCHCHCHCH])(MeCp)* + H* ten times faster both ways raises the growth a few cycles later from 0.061 to 0.66, the most of 20 tried that pile up no residue, but that gain fades. Over the last 20 of 200 more cycles the mean growth is 0.0035 with that haste, and 0.044 without. No other step was followed so long."}}, "optB88-vdW": {"outcomes": {"50 to 175 °C": "unlimited growth, with solid C favoured", "325 °C": "growth, with solid C favoured; the deposit rises steeply with a longer dose of Rh(MeCp)(chd), to several layers", "350 to 375 °C": "no growth of Rh, with solid C favoured", "400 to 450 °C": "self-limited growth, with solid C favoured", "475 °C": "growth, with solid C favoured; the deposit rises steeply with a longer dose of Rh(MeCp)(chd), to several layers", "500 °C": "self-limited growth, with solid C favoured", "525 to 550 °C": "growth, with solid C favoured; the deposit rises steeply with a longer dose of Rh(MeCp)(chd), to several layers", "575 to 650 °C": "unlimited growth, with solid C favoured"}, "°C": [100, 150, 200, 250, 300, 350, 400], "Rh in a cycle": [410, 2.5, 8.6, 5.8, 1.1, 0.13, 0.32], "Rh from the precursor alone, with no sink for its carbon": [370, 2.0, 1.9, 1.1, 0.099, 0, 0], "Rh from the precursor alone, if its residues can form solids, and its carbon graphite, with no barrier": [370, 0.21, 2.2, 9.6, 46, 61, 74], "atoms a nm² in a cycle with longer doses of Rh(MeCp)(chd)": {"200 °C, where a longer dose's amounts are still changing": {"times as long": [1, 10, 100], "Rh": [8.6, 16, 35]}, "225 °C, where a longer dose's amounts are still changing": {"times as long": [1, 10, 100], "Rh": [8.2, 11, 26]}, "250 °C, where a longer dose's amounts are still changing": {"times as long": [1, 10, 100], "Rh": [5.8, 7.8, 20]}, "275 °C, where a longer dose's amounts are still changing": {"times as long": [1, 10, 100], "Rh": [2.8, 4.6, 15]}, "300 °C, where a longer dose's amounts are still changing": {"times as long": [1, 10, 100], "Rh": [1.1, 2.9, 14]}, "325 °C, where a longer dose's amounts are still changing": {"times as long": [1, 10, 100, 1000], "Rh": [0.53, 2.5, 21, 210]}}, "still_changing_in_the_last_cycle": "100 to 125, 175 to 325 and 375 to 400 °C", "earlier_cycles_that_did_grow_where_the_last_doesn't,_if_ten_or_more": {"350 °C": 46, "375 °C": 13}, "where_the_layer_swings_from_cycle_to_cycle_so_that_the_last_ones'_mean_is_given": "425 to 550 °C", "C left in broken ligands by its first dose": [14, 14, 16, 16, 17, 18, 18]}, "RPBE": {"outcomes": {"50 to 650 °C": "no growth of Rh, with solid C favoured"}, "°C": [100, 150, 200, 250, 300, 350, 400], "Rh in a cycle": [0.033, 0.034, 0.037, 0.04, 0.047, 0.052, 0.059], "Rh from the precursor alone, with no sink for its carbon": [0.033, 0.034, 0.037, 0.04, 0.047, 0.052, 0.059], "Rh from the precursor alone, if its residues can form solids, and its carbon graphite, with no barrier": [0.033, 0.034, 0.037, 0.04, 0.047, 0.052, 0.059], "C left in broken ligands by its first dose": [0.84, 0.68, 0.64, 0.62, 0.63, 0.64, 0.67], "at_400_°C_where_the_cycles_give_no_growth": {"left_on_each_nm2": {"C*": 2.0, "C2*": 1.6, "Rh*": 0.079}, "most_limiting_step": "Rh(MeCp)(chd)(g) → Rh(MeCp)(chd)*, in the dose and purge of Rh(MeCp)(chd). Its barrier on the bare face is 0.03 eV. Made ten times faster both ways, it raises the growth a few cycles later from 0.059 to 0.16, the most of 25 tried that pile up no residue. Over the last 20 of 200 more cycles the mean growth is 0.16 with that haste, and 0.059 without."}}, "rev-vdW-DF2, if every adsorbate crowds every other": {"50 to 175 °C": "unlimited growth, with solid C favoured", "200 to 300 °C": "self-limited growth, with solid C favoured", "325 to 525 °C": "no growth of Rh, with solid C favoured", "550 to 625 °C": "self-limited growth, with solid C favoured", "650 °C": "growth, with solid C favoured; the deposit rises steeply with a longer dose of Rh(MeCp)(chd), to several layers"}}, "one_simulated_cycle": {"about": "Cycle 100 of rev-vdW-DF2's simulation at 325 °C, on each nm². Only the largest amounts are given.", "doses": [{"dose": "Rh(MeCp)(chd)", "gases_given_off_less_taken_up": {"H2(g)": 0.28, "Rh(MeCp)(chd)(g)": -0.19, "C6H6(g)": 0.19, "cyclo[C(CH2)CHCHCHCH](g)": 0.19}, "left_after_its_purge": {"CCHCHCHC*": 3.6, "C*": 0.24}}, {"dose": "CH3OH", "gases_given_off_less_taken_up": {"H2(g)": 0.18, "CH3OH(g)": -0.16, "HCHO(g)": 0.14, "CO(g)": 0.021}, "left_after_its_purge": {"CCHCHCHC*": 3.6, "C*": 0.24}}]}, "simulated_window_up_to_400_°C": {"rev-vdW-DF2": "none", "r²SCAN+rVV10": "none", "optB88-vdW": "none", "RPBE": "none", "agreement": "No functional has one.", "rev-vdW-DF2, if every adsorbate crowds every other": "none", "self-limited growth, without the window's other conditions": {"rev-vdW-DF2": "100 and 325 °C", "r²SCAN+rVV10": "none", "optB88-vdW": "200 to 300 and 400 °C", "RPBE": "none"}}}